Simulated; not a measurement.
{"formula": "RbSbS2", "space_group": "P-1", "property": "point defect", "of": {"defect": "N on S's site", "site": ["S", "2i", 0.2915, 0.3754, 0.6239]}, "method": {"name": "HSE06 supercell at one k-point, with the atoms held where r²SCAN+rVV10 left them after a search in PBEsol, and corrected for its size", "program": "VASP 6.6.1, with our DFT code for the band gap and the permittivities, and pydefect 0.10.1 for the correction", "known_error": "Only two deep acceptors' levels were checked, which were 0.06 and 0.13 eV deeper than measured; it binds localised holes less deeply than our study in r²SCAN, by up to 2 eV in the widest gaps."}, "notes": ["Charges from +3 to −1 were calculated, in a supercell of 48 atoms whose images lie 10.2 Å apart. There, at one mean-value k-point, away from Γ, VASP relaxed 18 defect structures with PBEsol, and then, with r²SCAN+rVV10, the best at each charge that the defect held. A relaxation stops, often at its first step in the second functional, once it is predicted to gain under 4 meV more in the first or 8 meV in the second, and that gain is counted. One that runs out of steps may have up to 50 meV left. The size correction (after Kumagai and Oba) uses a static permittivity of 6 to 46 by axis. Of three sites it is on the one that is lowest at a charge of −1, by 0.11 and 0.13 eV in PBEsol. Its other charges were started only there, and on another site its levels may differ. Of the four sites that S has, only three were calculated.", "Only the nearest neighbours are listed, so longer bonds may be left out.", "The remaining notes are on the crystal's structure and ground state.", "A measured crystal that otherwise matches it is reported with a distortion to a lower symmetry, which the calculated one lacks.", "The gap in r²SCAN+rVV10 is typically 20 to 30% too narrow, by our tests."], "caution": "Some of these results are doubtful; see the notes after them.", "values": {"host_band_gap_eV": 2.69, "stable_charges": null, "transition_levels": [{"charges": "+2/-1", "above_valence_band_eV": null, "below_conduction_band_eV": null}]}, "structure": {"cell": {"a": 6.45, "b": 6.467, "c": 12.095, "alpha": 101.11, "beta": 99.47, "gamma": 103.97}, "sites": [["Rb", "2i", 0.1702, 0.4361, 0.3466], ["Rb", "2i", 0.2118, 0.8907, 0.0778], ["Sb", "2i", 0.2843, 0.9877, 0.5868], ["Sb", "2i", 0.3051, 0.4161, 0.8463], ["S", "2i", 0.2611, 0.0235, 0.8179], ["S", "2i", 0.2915, 0.3754, 0.6239], ["S", "2i", 0.3056, 0.4226, 0.0922], ["S", "2i", 0.3285, 0.983, 0.3665]], "relaxed_in": "r²SCAN+rVV10", "starting_structure": "a calculated one from the Materials Project"}, "ground_state": {"method": "r²SCAN+rVV10", "program": "our DFT code", "energy_above_hull_meV_per_atom": 0, "magnetic_order": "none"}, "notes_on_the_results": {"notes": ["VASP then ran HSE06 on five of the defect's structures and on the perfect cell, with the atoms held. Those are the states that were stable in r²SCAN or might become so, and the hybrid hasn't tested any other charge. The valence-band top is the perfect cell's highest level, moved by r²SCAN's step from its k-point to the true top, and the gap of 2.7 eV is HSE06's by our DFT code. These values leave out spin–orbit coupling, which hardly changes the ground state's gap.", "The study in r²SCAN has these doubts. The closed shell at a charge of +1 came out unstable beside a stable open one, from whose structure it wasn't started. So a lower form or spin of it may have been missed, and its energy and levels aren't settled. By this method a hole also traps itself in the perfect crystal, by 0.34 eV, so no more than the rest of its depth binds it to the defect. The hybrid ran only on its structures, so a level beside a charge of +1 isn't settled here either.", "As the Fermi level rises through the gap, the defect's charge seems to go from +2 to −1. (+2/−1) isn't settled, and came out 0.84 eV above the valence-band top and 1.85 eV below the conduction-band bottom. It takes more than one electron at once, but there the charge +1 lies 0.01 eV higher and 0 lies 0.07 eV higher, so near that a negative U isn't shown.", "Counting from the valence-band top, the study from r²SCAN+rVV10's energies, in the same gap, has (+2/0) unsettled at 0.57 eV; (0/−1) at 0.99 eV. That study's energy at a charge of 0 isn't plain r²SCAN's, whose self-interaction tends to spread a carrier. The trapped hole's energy is taken from its orbital, as calculated in the same structure without that carrier. Not all of that study's levels are settled.", "At a charge of −1, it has 2 Sb at 2.02 Å and 2 Rb at 3.00 to 3.41 Å, where S had 2 Sb at 2.45 to 2.64 Å and 2 Rb at 3.32 to 3.44 Å, and lies 0.4 Å off the site. At a charge of +2, with one unpaired electron and 65% of the atoms' spin on one N, it has 1 S at 1.65 Å, 1 Sb at 2.10 Å and 1 Rb at 3.49 Å, where S had 2 Sb at 2.45 to 2.64 Å and 2 Rb at 3.32 to 3.44 Å (of which 1 Rb is now 4.25 Å away and 1 Sb is now 3.08 Å away), and lies 1.3 Å off the site, and one S atom has moved 1.0 Å towards the defect's site.", "With self-interaction taken out, the study in r²SCAN traps a hole 0.99 eV from the valence-band top, at a charge of 0. Methods can differ by half an eV or more on such a carrier, even on one structure.", "HSE06 often makes so wide a gap too narrow, by a few tenths of an eV or, in the widest, by over 2 eV, so levels may lie further from one edge or both than is given, and one just inside the true gap may be missed.", "The remaining notes are on the crystal's structure and ground state.", "Only estimates put some other structures of this formula higher, so one may still be lower. They rest partly on a stored DFT result in our DFT code's r²SCAN, shifted by a fit to the scale of our DFT code's r²SCAN+rVV10, and partly on a structure that a learned potential relaxed, and DFT didn't."]}, "run_times": {"this_property": ["Our DFT code, r²SCAN single point (16 atoms, 24 k-points): 12 s on 4 vCPUs (AMD EPYC).", "Our DFT code, r²SCAN single point (16 atoms, 100 k-points): 13 s on 16 vCPUs (AMD EPYC).", "Our DFT code, r²SCAN single point with band energies, 3 runs (16 atoms, 24 k-points): from 10 s (bands at 15 k-points) to 16 s (bands at 109 k-points) on 16 vCPUs (AMD EPYC), summing to 38 s.", "Our DFT code, HSE06 single point with band energies (16 atoms, 24 k-points, bands at 4 k-points): 2.9 min on 32 vCPUs (Intel Xeon).", "Our DFT code, r²SCAN single point with band energies (16 atoms, 50 k-points, bands at 4 k-points): 7 s on 16 vCPUs (AMD EPYC).", "Our DFT code, r²SCAN DFPT Γ-point phonons, permittivity and Born charges with their ground state (16 atoms, 40 k-points, further k-points of its own for the field's response): 43 s on 16 vCPUs (AMD EPYC).", "Our DFT code, r²SCAN DFPT Γ-point phonons with their ground state (16 atoms, 160 k-points): 4.2 min on 16 vCPUs (Intel Xeon).", "pydefect, finite-size charge corrections, 31 runs: 2 to 3 s each on 4 vCPUs, summing to 65 s.", "Its runs, timed or not, include those on the perfect crystal, and the semilocal search for the defect's structures."]}}